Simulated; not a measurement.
{"material": "amorphous Al₁O₁.₀₉N₀.₂₇ on Ge", "family": "amorphous insulators on silicon, germanium and other cubic channels", "design": {"channel": "Ge", "host": "Al", "guest": null, "share": 0.3, "nitrogen": 0.2}, "what": "one periodic stack of amorphous Al₁O₁.₀₉N₀.₂₇ and Ge(001), with two interfaces", "formula": "Al67Ge88N21O85", "method": "A stack is periodic, with two abrupt interfaces on Ge(001), and has no native oxide, interlayer, hydrogen or fixed charge. The insulator has just enough extra anions to take the electrons of the faces' cut bonds. The insulator was melted and quenched between the faces by the learned potential PET-MAD, with every mass set to 25 u, under restraints that keep the channel whole, its back bonds free of anions, the anions apart and the film unpolarised. Then r²SCAN relaxed it for up to about eight steps at one k-point, with the channel's inner planes held, and lined up the two sides by the potentials at their atoms. The insulator's edges are medians over 6 cells of the glass alone, which PET-MAD quenched and r²SCAN relaxed. They are from PBE0 with 1/ε∞ of exact exchange, in one snapshot of PET-MAD's zero-point and 300 K vibrations. The channel's edges are HSE06's at r²SCAN's lattice, with the valence edge raised as spin–orbit coupling raises r²SCAN's. The code is our DFT code, but for the channel's lattice and spin–orbit shift and the glass's ε∞, which are VASP's.", "check_against_measurements": {"summary": "This method failed its check, against internal photoemission from one group on 12 channels and photoemission from seven groups on silicon. Between channels, a change in the insulator's conduction edge over the channel's valence edge was 0.68 eV off (root mean square), where 0.5 was allowed and predicting no change gives 0.70. A change of insulator was 0.69 eV off for electrons, against 0.64, and 0.87 for holes, against 0.92. Without silica, both were about twice as far off as predicting no change. Against internal photoemission, the conduction edges of insulators other than silica lay 0.5 eV too low on silicon, on average, and 0.5 eV too high on germanium. Barriers for holes were 0.7 eV too high on average, and Al₂O₃'s and HfO₂'s on silicon 0.9 to 2.3 eV too high. Nine of the alloy channels weren't compared, SiGe among them. The channel's gap, which the barrier for electrons subtracts, is unchecked, as are the density, the permittivity and the bonds.", "properties": {}}, "caveats": ["The potential feels no long-range field, and it sets where the ions near the interface end up, and so the interface's dipole. Melting eight pairs again in r²SCAN moved their mean barriers by up to 0.7 eV, and the standard errors leave that out.", "A stack has a gap if r²SCAN gives it over 0.3 eV at its one k-point. The others are averaged in, and the mean is unsound if they are the majority.", "By our own rule, a cell is partly crystallised if its cations' strongest Bragg peak is over half a perfect crystal's. Glassy ones have 0.15 to 0.4 of it, and some lie between.", "The hybrid's gaps of these glasses can miss those of real films by about 2 eV either way. Silica's is 9.9 eV against a measured 8.9 (Afanas'ev and Stesmans, 2000)."], "against_photoemission": "This very pair wasn't compared. In the check's Al₂O₃ on Ge, the insulator's conduction edge over the channel's valence edge is 0.58 eV above one group's measured value, and the barrier for holes is 0.48 eV above what follows from that group's gap of the insulator. Nitrogen moves the valence edge, and this design may miss by another amount.", "this_stack": {"electron_barrier_ev": 2.071, "hole_barrier_ev": 3.228, "r2scan_gap_at_one_k_point_ev": 0.578}, "mean_of_all_stacks": {"electron_barrier_ev": null, "hole_barrier_ev": null, "percent_with_a_gap": 40.0}, "partly_crystallised": false, "strongest_bragg_peak_of_the_cations": 0.193, "mean_atom_of_the_channel_faces": {"bonds_to_insulator_anions": 1.938, "bonds_to_insulator_cations": 0.125, "bonds_along_the_face": 0.0, "share_with_under_four_bonds": 0.062}, "largest_force_left_ev_angstrom": 0.085, "quench_ps": 13.8, "structure_from_learned_potential": {"lattice_angstrom": [[11.361, 0.0, 0.0], [0.0, 11.361, 0.0], [0.0, 0.0, 31.614]], "sites_fractional": [["Ge", 0.0184, 0.9953, 0.4605], ["Ge", 0.3109, 0.2476, 0.453], ["Ge", 0.0015, 0.4623, 0.4561], ["Ge", 0.3119, 0.8094, 0.4638], ["Ge", 0.535, 0.0109, 0.4486], ["Ge", 0.7764, 0.2699, 0.4428], ["Ge", 0.483, 0.4684, 0.4543], ["Ge", 0.7889, 0.7984, 0.4457], ["Ge", 0.1413, 0.3533, 0.4097], ["Ge", 0.4036, 0.1221, 0.4009], ["Ge", 0.153, 0.8861, 0.4119], ["Ge", 0.3849, 0.6367, 0.4153], ["Ge", 0.6231, 0.3765, 0.4033], ["Ge", 0.8956, 0.1188, 0.4074], ["Ge", 0.642, 0.8854, 0.3991], ["Ge", 0.8895, 0.6226, 0.4127], ["Ge", 0.0057, 0.2521, 0.3606], ["Ge", 0.2573, 0.0071, 0.3606], ["Ge", 0.0129, 0.7551, 0.3653], ["Ge", 0.2548, 0.5053, 0.3657], ["Ge", 0.5087, 0.2552, 0.3563], ["Ge", 0.7632, 0.0127, 0.3578], ["Ge", 0.5037, 0.7502, 0.3622], ["Ge", 0.7565, 0.5075, 0.3625], ["Ge", 0.125, 0.125, 0.3144], ["Ge", 0.375, 0.375, 0.3144], ["Ge", 0.125, 0.625, 0.3144], ["Ge", 0.375, 0.875, 0.3144], ["Ge", 0.625, 0.125, 0.3144], ["Ge", 0.875, 0.375, 0.3144], ["Ge", 0.625, 0.625, 0.3144], ["Ge", 0.875, 0.875, 0.3144], ["Ge", 0.0, 0.0, 0.2695], ["Ge", 0.25, 0.25, 0.2695], ["Ge", 0.0, 0.5, 0.2695], ["Ge", 0.25, 0.75, 0.2695], ["Ge", 0.5, 0.0, 0.2695], ["Ge", 0.75, 0.25, 0.2695], ["Ge", 0.5, 0.5, 0.2695], ["Ge", 0.75, 0.75, 0.2695], ["Ge", 0.125, 0.375, 0.2246], ["Ge", 0.375, 0.125, 0.2246], ["Ge", 0.125, 0.875, 0.2246], ["Ge", 0.375, 0.625, 0.2246], ["Ge", 0.625, 0.375, 0.2246], ["Ge", 0.875, 0.125, 0.2246], ["Ge", 0.625, 0.875, 0.2246], ["Ge", 0.875, 0.625, 0.2246], ["Ge", 0.0, 0.25, 0.1797], ["Ge", 0.25, 0.0, 0.1797], ["Ge", 0.0, 0.75, 0.1797], ["Ge", 0.25, 0.5, 0.1797], ["Ge", 0.5, 0.25, 0.1797], ["Ge", 0.75, 0.0, 0.1797], ["Ge", 0.5, 0.75, 0.1797], ["Ge", 0.75, 0.5, 0.1797], ["Ge", 0.125, 0.125, 0.1348], ["Ge", 0.375, 0.375, 0.1348], ["Ge", 0.125, 0.625, 0.1348], ["Ge", 0.375, 0.875, 0.1348], ["Ge", 0.625, 0.125, 0.1348], ["Ge", 0.875, 0.375, 0.1348], ["Ge", 0.625, 0.625, 0.1348], ["Ge", 0.875, 0.875, 0.1348], ["Ge", 0.9974, 0.0013, 0.0936], ["Ge", 0.2458, 0.2546, 0.0915], ["Ge", 0.0004, 0.5024, 0.0872], ["Ge", 0.2468, 0.7522, 0.0874], ["Ge", 0.4968, 0.0019, 0.0883], ["Ge", 0.75, 0.2483, 0.0889], ["Ge", 0.4921, 0.5024, 0.0882], ["Ge", 0.75, 0.7543, 0.0884], ["Ge", 0.1233, 0.3683, 0.043], ["Ge", 0.3583, 0.1242, 0.0474], ["Ge", 0.1167, 0.8849, 0.0476], ["Ge", 0.3728, 0.633, 0.0391], ["Ge", 0.6092, 0.3636, 0.0455], ["Ge", 0.8826, 0.1217, 0.0472], ["Ge", 0.6236, 0.8804, 0.0425], ["Ge", 0.8869, 0.6421, 0.042], ["Ge", 0.0352, 0.2059, 0.0005], ["Ge", 0.2313, 0.0094, 0.9999], ["Ge", 0.9752, 0.8102, 0.9955], ["Ge", 0.2485, 0.492, 0.9959], ["Ge", 0.4555, 0.259, 0.9972], ["Ge", 0.758, 0.0052, 0.9998], ["Ge", 0.5283, 0.7336, 0.9943], ["Ge", 0.7329, 0.5134, 0.0141], ["O", 0.7529, 0.7884, 0.8184], ["Al", 0.8923, 0.6633, 0.6728], ["O", 0.2887, 0.554, 0.5476], ["Al", 0.7268, 0.2149, 0.6442], ["O", 0.2116, 0.8453, 0.6275], ["O", 0.8463, 0.8879, 0.9799], ["O", 0.9367, 0.2679, 0.966], ["O", 0.5855, 0.5788, 0.8201], ["N", 0.9672, 0.2915, 0.8196], ["O", 0.5106, 0.5636, 0.911], ["Al", 0.1956, 0.1526, 0.5331], ["N", 0.5969, 0.1154, 0.4889], ["O", 0.7935, 0.2357, 0.8951], ["O", 0.8779, 0.5665, 0.625], ["N", 0.8737, 0.3646, 0.4755], ["Al", 0.8219, 0.1129, 0.7251], ["N", 0.1719, 0.3066, 0.5468], ["O", 0.6136, 0.4362, 0.7392], ["O", 0.649, 0.8729, 0.6432], ["Al", 0.3588, 0.7353, 0.7348], ["O", 0.1554, 0.5465, 0.9506], ["O", 0.731, 0.657, 0.7576], ["Al", 0.1185, 0.6923, 0.9264], ["O", 0.6782, 0.1798, 0.6954], ["N", 0.2979, 0.2729, 0.6482], ["Al", 0.2162, 0.1716, 0.6803], ["Al", 0.3093, 0.7328, 0.6403], ["O", 0.7209, 0.0838, 0.955], ["Al", 0.4397, 0.428, 0.9194], ["Al", 0.4771, 0.6918, 0.806], ["O", 0.5891, 0.341, 0.8246], ["N", 0.6365, 0.6123, 0.6671], ["Al", 0.1153, 0.79, 0.7736], ["O", 0.2543, 0.5776, 0.6392], ["Al", 0.5329, 0.1356, 0.6997], ["Al", 0.8105, 0.8912, 0.6635], ["O", 0.2798, 0.0318, 0.6994], ["O", 0.3226, 0.1424, 0.5003], ["Al", 0.5876, 0.9984, 0.6131], ["N", 0.0558, 0.8235, 0.9475], ["Al", 0.6081, 0.2996, 0.7689], ["O", 0.6899, 0.1158, 0.6027], ["O", 0.8294, 0.7851, 0.7054], ["Al", 0.4587, 0.9756, 0.7762], ["O", 0.0486, 0.6062, 0.6817], ["N", 0.0663, 0.0748, 0.5082], ["Al", 0.8481, 0.343, 0.9328], ["O", 0.3713, 0.5986, 0.8293], ["O", 0.2237, 0.7665, 0.508], ["Al", 0.9055, 0.4333, 0.6545], ["N", 0.9082, 0.8804, 0.4735], ["O", 0.6817, 0.9266, 0.8902], ["O", 0.4112, 0.8247, 0.7791], ["O", 0.6369, 0.3381, 0.6291], ["O", 0.204, 0.693, 0.7414], ["O", 0.1378, 0.3025, 0.9035], ["Al", 0.4371, 0.1271, 0.9025], ["O", 0.4518, 0.6222, 0.7509], ["Al", 0.8991, 0.5884, 0.5694], ["Al", 0.6175, 0.5679, 0.5329], ["Al", 0.0448, 0.3288, 0.58], ["O", 0.4517, 0.1621, 0.9557], ["O", 0.1458, 0.9342, 0.7685], ["Al", 0.3729, 0.171, 0.6116], ["O", 0.5114, 0.782, 0.9423], ["O", 0.8002, 0.0725, 0.8467], ["O", 0.5755, 0.3593, 0.9256], ["Al", 0.2246, 0.0476, 0.7517], ["Al", 0.2395, 0.6316, 0.8528], ["O", 0.7062, 0.2803, 0.5449], ["N", 0.4699, 0.0698, 0.6469], ["N", 0.4348, 0.9113, 0.4824], ["Al", 0.2426, 0.4245, 0.5183], ["O", 0.9318, 0.422, 0.5608], ["O", 0.5828, 0.1538, 0.8818], ["O", 0.9632, 0.768, 0.7806], ["Al", 0.1006, 0.5671, 0.6282], ["N", 0.5339, 0.486, 0.5797], ["O", 0.5091, 0.995, 0.7246], ["O", 0.8216, 0.0167, 0.5426], ["Al", 0.1372, 0.5486, 0.7262], ["O", 0.7673, 0.4464, 0.9642], ["Al", 0.7205, 0.0502, 0.7998], ["Al", 0.8165, 0.8059, 0.7617], ["O", 0.6254, 0.6013, 0.9835], ["O", 0.1391, 0.7171, 0.8233], ["Al", 0.5458, 0.8409, 0.5207], ["Al", 0.5473, 0.9255, 0.8623], ["O", 0.8744, 0.7581, 0.5568], ["O", 0.1941, 0.2039, 0.7369], ["O", 0.0057, 0.0927, 0.8901], ["N", 0.5553, 0.9765, 0.5567], ["O", 0.9574, 0.1915, 0.7357], ["O", 0.9427, 0.4445, 0.9096], ["Al", 0.8559, 0.5569, 0.8845], ["Al", 0.7821, 0.8146, 0.8735], ["O", 0.1829, 0.9725, 0.8969], ["O", 0.4241, 0.9716, 0.891], ["N", 0.1426, 0.118, 0.9704], ["Al", 0.8085, 0.3924, 0.5277], ["Al", 0.8247, 0.8682, 0.5229], ["N", 0.7349, 0.6711, 0.8979], ["O", 0.3139, 0.9115, 0.9689], ["Al", 0.0321, 0.9327, 0.9012], ["Al", 0.4718, 0.4618, 0.826], ["O", 0.8456, 0.5128, 0.6992], ["Al", 0.552, 0.7414, 0.6529], ["Al", 0.6851, 0.1028, 0.5429], ["Al", 0.7006, 0.5559, 0.7164], ["N", 0.8824, 0.5722, 0.8268], ["O", 0.869, 0.2824, 0.6514], ["N", 0.8497, 0.0449, 0.6701], ["Al", 0.337, 0.252, 0.7722], ["O", 0.6962, 0.8215, 0.4969], ["Al", 0.7182, 0.0831, 0.8994], ["Al", 0.5714, 0.7021, 0.8994], ["Al", 0.6561, 0.5094, 0.9286], ["O", 0.4062, 0.3985, 0.7793], ["O", 0.1825, 0.4886, 0.8636], ["O", 0.1141, 0.52, 0.4972], ["N", 0.5175, 0.6897, 0.5304], ["N", 0.4046, 0.7945, 0.6838], ["Al", 0.2463, 0.3223, 0.8607], ["O", 0.0568, 0.4134, 0.6309], ["O", 0.0336, 0.9459, 0.5844], ["O", 0.3004, 0.1796, 0.8851], ["Al", 0.1639, 0.642, 0.5314], ["Al", 0.4276, 0.6086, 0.567], ["Al", 0.0599, 0.2696, 0.7695], ["Al", 0.4506, 0.4753, 0.7313], ["O", 0.9794, 0.1816, 0.5894], ["Al", 0.9573, 0.4441, 0.8055], ["O", 0.5166, 0.7766, 0.854], ["O", 0.5753, 0.9922, 0.8124], ["O", 0.3613, 0.3985, 0.9679], ["O", 0.4393, 0.7036, 0.612], ["O", 0.2584, 0.0806, 0.5831], ["O", 0.7356, 0.4444, 0.885], ["Al", 0.6485, 0.3079, 0.8764], ["Al", 0.9119, 0.1821, 0.8565], ["O", 0.4547, 0.4582, 0.6744], ["Al", 0.3065, 0.4298, 0.6617], ["O", 0.7148, 0.1849, 0.7726], ["Al", 0.3031, 0.8854, 0.9142], ["Al", 0.5775, 0.3287, 0.5748], ["Al", 0.4617, 0.0901, 0.5249], ["O", 0.9364, 0.8461, 0.8678], ["Al", 0.9559, 0.1426, 0.6464], ["Al", 0.7316, 0.6294, 0.8122], ["O", 0.7924, 0.9715, 0.7591], ["Al", 0.9946, 0.7951, 0.591], ["O", 0.1053, 0.0942, 0.6522], ["O", 0.7699, 0.5448, 0.5396], ["O", 0.2537, 0.7313, 0.8995], ["O", 0.3902, 0.3898, 0.8693], ["Al", 0.4069, 0.9555, 0.6827], ["Al", 0.9837, 0.7107, 0.8362], ["Al", 0.1568, 0.1388, 0.9098], ["O", 0.347, 0.0834, 0.7837], ["O", 0.0143, 0.6387, 0.8896], ["O", 0.6, 0.4701, 0.4909], ["O", 0.0547, 0.4482, 0.7609], ["N", 0.3601, 0.3833, 0.4792], ["Al", 0.0934, 0.4509, 0.907], ["O", 0.2167, 0.2801, 0.8079], ["O", 0.2618, 0.4639, 0.7141], ["Al", 0.9684, 0.0624, 0.5531], ["N", 0.0636, 0.6489, 0.5786], ["Al", 0.5745, 0.4855, 0.638], ["Al", 0.163, 0.9852, 0.6136], ["O", 0.4685, 0.2127, 0.5681], ["O", 0.917, 0.7941, 0.6384], ["O", 0.4788, 0.2302, 0.7405]]}, "structure_after_r2scan": {"lattice_angstrom": [[11.361, 0.0, 0.0], [0.0, 11.361, 0.0], [0.0, 0.0, 31.614]], "sites_fractional": [["Ge", 0.0049, 0.9929, 0.459], ["Ge", 0.2984, 0.246, 0.4506], ["Ge", 0.9928, 0.4604, 0.4534], ["Ge", 0.2971, 0.8025, 0.4592], ["Ge", 0.5204, 0.0054, 0.4459], ["Ge", 0.7728, 0.2762, 0.4372], ["Ge", 0.4716, 0.4655, 0.4522], ["Ge", 0.7789, 0.7941, 0.4425], ["Ge", 0.1323, 0.3513, 0.4082], ["Ge", 0.3938, 0.1204, 0.3997], ["Ge", 0.1429, 0.8872, 0.411], ["Ge", 0.378, 0.6337, 0.4143], ["Ge", 0.6105, 0.3756, 0.4017], ["Ge", 0.888, 0.118, 0.4062], ["Ge", 0.634, 0.8837, 0.3976], ["Ge", 0.8833, 0.6203, 0.4112], ["Ge", 0.0015, 0.249, 0.3591], ["Ge", 0.2516, 0.0038, 0.3592], ["Ge", 0.0085, 0.7542, 0.3643], ["Ge", 0.2518, 0.502, 0.3646], ["Ge", 0.5035, 0.2499, 0.355], ["Ge", 0.7589, 0.0095, 0.3569], ["Ge", 0.4991, 0.7468, 0.361], ["Ge", 0.7525, 0.5035, 0.3616], ["Ge", 0.125, 0.125, 0.3144], ["Ge", 0.375, 0.375, 0.3144], ["Ge", 0.125, 0.625, 0.3144], ["Ge", 0.375, 0.875, 0.3144], ["Ge", 0.625, 0.125, 0.3144], ["Ge", 0.875, 0.375, 0.3144], ["Ge", 0.625, 0.625, 0.3144], ["Ge", 0.875, 0.875, 0.3144], ["Ge", 0.0, 0.0, 0.2695], ["Ge", 0.25, 0.25, 0.2695], ["Ge", 0.0, 0.5, 0.2695], ["Ge", 0.25, 0.75, 0.2695], ["Ge", 0.5, 0.0, 0.2695], ["Ge", 0.75, 0.25, 0.2695], ["Ge", 0.5, 0.5, 0.2695], ["Ge", 0.75, 0.75, 0.2695], ["Ge", 0.125, 0.375, 0.2246], ["Ge", 0.375, 0.125, 0.2246], ["Ge", 0.125, 0.875, 0.2246], ["Ge", 0.375, 0.625, 0.2246], ["Ge", 0.625, 0.375, 0.2246], ["Ge", 0.875, 0.125, 0.2246], ["Ge", 0.625, 0.875, 0.2246], ["Ge", 0.875, 0.625, 0.2246], ["Ge", 0.0, 0.25, 0.1797], ["Ge", 0.25, 0.0, 0.1797], ["Ge", 0.0, 0.75, 0.1797], ["Ge", 0.25, 0.5, 0.1797], ["Ge", 0.5, 0.25, 0.1797], ["Ge", 0.75, 0.0, 0.1797], ["Ge", 0.5, 0.75, 0.1797], ["Ge", 0.75, 0.5, 0.1797], ["Ge", 0.125, 0.125, 0.1348], ["Ge", 0.375, 0.375, 0.1348], ["Ge", 0.125, 0.625, 0.1348], ["Ge", 0.375, 0.875, 0.1348], ["Ge", 0.625, 0.125, 0.1348], ["Ge", 0.875, 0.375, 0.1348], ["Ge", 0.625, 0.625, 0.1348], ["Ge", 0.875, 0.875, 0.1348], ["Ge", 0.9964, 0.0015, 0.093], ["Ge", 0.2461, 0.2531, 0.091], ["Ge", 0.0006, 0.5014, 0.087], ["Ge", 0.2473, 0.7507, 0.0874], ["Ge", 0.4977, 0.0004, 0.0882], ["Ge", 0.7492, 0.2486, 0.0889], ["Ge", 0.4924, 0.5009, 0.0874], ["Ge", 0.7502, 0.7539, 0.0879], ["Ge", 0.119, 0.3626, 0.0417], ["Ge", 0.356, 0.1194, 0.0466], ["Ge", 0.116, 0.8822, 0.0473], ["Ge", 0.3703, 0.6299, 0.0373], ["Ge", 0.6113, 0.3639, 0.0438], ["Ge", 0.8779, 0.1206, 0.0461], ["Ge", 0.6225, 0.8779, 0.0408], ["Ge", 0.8856, 0.6395, 0.041], ["Ge", 0.0276, 0.2025, 0.9982], ["Ge", 0.226, 0.0066, 0.9988], ["Ge", 0.9764, 0.8056, 0.9947], ["Ge", 0.2459, 0.4857, 0.9956], ["Ge", 0.4563, 0.2536, 0.9978], ["Ge", 0.7585, 0.9997, 0.9981], ["Ge", 0.5277, 0.7281, 0.9934], ["Ge", 0.7347, 0.5114, 0.0116], ["O", 0.7475, 0.7798, 0.8157], ["Al", 0.8802, 0.6581, 0.6687], ["O", 0.273, 0.5506, 0.5448], ["Al", 0.7074, 0.2058, 0.6386], ["O", 0.2001, 0.843, 0.6253], ["O", 0.8502, 0.8858, 0.9784], ["O", 0.9325, 0.2638, 0.9622], ["O", 0.579, 0.5708, 0.8173], ["N", 0.952, 0.2734, 0.8092], ["O", 0.5093, 0.5583, 0.9097], ["Al", 0.1782, 0.149, 0.5307], ["N", 0.5765, 0.1085, 0.4868], ["O", 0.7898, 0.2276, 0.891], ["O", 0.8604, 0.5623, 0.6207], ["N", 0.861, 0.3703, 0.4716], ["Al", 0.7877, 0.1007, 0.7179], ["N", 0.1568, 0.3034, 0.5439], ["O", 0.6107, 0.4269, 0.7357], ["O", 0.6305, 0.8635, 0.6394], ["Al", 0.346, 0.7254, 0.7327], ["O", 0.1495, 0.5374, 0.9496], ["O", 0.7226, 0.6486, 0.7551], ["Al", 0.1114, 0.6829, 0.9247], ["O", 0.6558, 0.1707, 0.6897], ["N", 0.2808, 0.2627, 0.6474], ["Al", 0.1977, 0.1625, 0.68], ["Al", 0.2931, 0.7261, 0.6379], ["O", 0.7244, 0.0742, 0.9519], ["Al", 0.4414, 0.423, 0.9199], ["Al", 0.4696, 0.6847, 0.8038], ["O", 0.5857, 0.3315, 0.8223], ["N", 0.6173, 0.6028, 0.6646], ["Al", 0.1064, 0.7817, 0.7716], ["O", 0.2404, 0.5696, 0.6365], ["Al", 0.5112, 0.1278, 0.6959], ["Al", 0.7912, 0.882, 0.6592], ["O", 0.2649, 0.0274, 0.7], ["O", 0.3049, 0.1371, 0.4971], ["Al", 0.5667, 0.9887, 0.6093], ["N", 0.0538, 0.8165, 0.9457], ["Al", 0.6009, 0.2922, 0.7663], ["O", 0.6657, 0.1085, 0.5978], ["O", 0.8149, 0.7769, 0.7016], ["Al", 0.4466, 0.9674, 0.7733], ["O", 0.0349, 0.6062, 0.6775], ["N", 0.0479, 0.073, 0.5067], ["Al", 0.843, 0.338, 0.9287], ["O", 0.3647, 0.5911, 0.8271], ["O", 0.2066, 0.7602, 0.5028], ["Al", 0.8854, 0.4281, 0.649], ["N", 0.8955, 0.8766, 0.4704], ["O", 0.6755, 0.9196, 0.8867], ["O", 0.4001, 0.8162, 0.7769], ["O", 0.6149, 0.3288, 0.6252], ["O", 0.1908, 0.6841, 0.7385], ["O", 0.1345, 0.2924, 0.9018], ["Al", 0.4358, 0.1168, 0.9041], ["O", 0.4438, 0.6159, 0.7482], ["Al", 0.884, 0.5833, 0.5655], ["Al", 0.602, 0.5614, 0.5305], ["Al", 0.0285, 0.3222, 0.5774], ["O", 0.4567, 0.1557, 0.9566], ["O", 0.1365, 0.9264, 0.7687], ["Al", 0.3534, 0.1639, 0.6092], ["O", 0.5081, 0.7767, 0.9414], ["O", 0.7919, 0.0644, 0.8423], ["O", 0.5773, 0.3546, 0.9253], ["Al", 0.2084, 0.0457, 0.7526], ["Al", 0.2336, 0.6237, 0.8512], ["O", 0.6894, 0.2761, 0.5409], ["N", 0.4487, 0.0595, 0.6435], ["N", 0.4203, 0.9016, 0.4772], ["Al", 0.2279, 0.421, 0.5159], ["O", 0.917, 0.4163, 0.557], ["O", 0.5777, 0.1468, 0.8808], ["O", 0.9542, 0.7597, 0.7775], ["Al", 0.0872, 0.5613, 0.625], ["N", 0.517, 0.48, 0.5765], ["O", 0.4932, 0.987, 0.7212], ["O", 0.8053, 0.0132, 0.5391], ["Al", 0.118, 0.5422, 0.722], ["O", 0.7734, 0.4502, 0.9607], ["Al", 0.7101, 0.0406, 0.7962], ["Al", 0.807, 0.7962, 0.7582], ["O", 0.6255, 0.5985, 0.9814], ["O", 0.1309, 0.7053, 0.8207], ["Al", 0.5289, 0.833, 0.5165], ["Al", 0.5394, 0.9191, 0.8597], ["O", 0.86, 0.7526, 0.5523], ["O", 0.1567, 0.1914, 0.7358], ["O", 0.9996, 0.0851, 0.8865], ["N", 0.534, 0.9668, 0.553], ["O", 0.9269, 0.1894, 0.7166], ["O", 0.9417, 0.4305, 0.9026], ["Al", 0.8543, 0.5491, 0.882], ["Al", 0.7761, 0.8075, 0.8707], ["O", 0.1764, 0.9662, 0.8945], ["O", 0.4188, 0.9633, 0.89], ["N", 0.1329, 0.1099, 0.9686], ["Al", 0.792, 0.3891, 0.5243], ["Al", 0.8095, 0.8651, 0.5195], ["N", 0.7293, 0.6632, 0.8946], ["O", 0.3081, 0.911, 0.9667], ["Al", 0.0261, 0.9252, 0.8995], ["Al", 0.4662, 0.4557, 0.8248], ["O", 0.8336, 0.5087, 0.6944], ["Al", 0.5346, 0.7331, 0.6505], ["Al", 0.6666, 0.0959, 0.5391], ["Al", 0.6916, 0.5509, 0.7128], ["N", 0.8773, 0.5625, 0.8237], ["O", 0.8447, 0.2799, 0.6452], ["N", 0.8247, 0.0362, 0.6639], ["Al", 0.3428, 0.2455, 0.7749], ["O", 0.6817, 0.818, 0.4929], ["Al", 0.7146, 0.0756, 0.8967], ["Al", 0.5654, 0.698, 0.8981], ["Al", 0.657, 0.5082, 0.9263], ["O", 0.408, 0.3946, 0.7766], ["O", 0.1807, 0.4813, 0.8637], ["O", 0.0996, 0.5167, 0.4943], ["N", 0.5005, 0.6812, 0.5257], ["N", 0.3889, 0.7854, 0.6815], ["Al", 0.2509, 0.3124, 0.8623], ["O", 0.0382, 0.4092, 0.6278], ["O", 0.0179, 0.9393, 0.5813], ["O", 0.3001, 0.1713, 0.888], ["Al", 0.1492, 0.6385, 0.5285], ["Al", 0.4123, 0.6038, 0.564], ["Al", 0.0183, 0.2614, 0.7549], ["Al", 0.4524, 0.4698, 0.7291], ["O", 0.9677, 0.1768, 0.5888], ["Al", 0.9501, 0.432, 0.8027], ["O", 0.511, 0.7694, 0.8518], ["O", 0.5644, 0.9849, 0.8093], ["O", 0.361, 0.3945, 0.9676], ["O", 0.4233, 0.699, 0.6089], ["O", 0.2389, 0.0757, 0.5803], ["O", 0.7335, 0.4362, 0.8831], ["Al", 0.6434, 0.3009, 0.875], ["Al", 0.9061, 0.1714, 0.8517], ["O", 0.4389, 0.4469, 0.6732], ["Al", 0.2897, 0.4193, 0.6612], ["O", 0.7037, 0.1725, 0.7667], ["Al", 0.2951, 0.8789, 0.9128], ["Al", 0.5592, 0.3219, 0.5709], ["Al", 0.4425, 0.0832, 0.5226], ["O", 0.9304, 0.8391, 0.8653], ["Al", 0.9386, 0.1424, 0.6519], ["Al", 0.7254, 0.6209, 0.8098], ["O", 0.7765, 0.9611, 0.7545], ["Al", 0.9777, 0.7897, 0.5872], ["O", 0.0875, 0.0849, 0.6515], ["O", 0.7544, 0.5408, 0.5368], ["O", 0.2464, 0.7246, 0.8972], ["O", 0.3924, 0.3844, 0.8697], ["Al", 0.3863, 0.9468, 0.6803], ["Al", 0.9763, 0.7026, 0.8338], ["Al", 0.1514, 0.1299, 0.9086], ["O", 0.3379, 0.0776, 0.7813], ["O", 0.0053, 0.6325, 0.8878], ["O", 0.5901, 0.4633, 0.4881], ["O", 0.031, 0.4367, 0.7541], ["N", 0.3447, 0.3835, 0.4759], ["Al", 0.0918, 0.4397, 0.9064], ["O", 0.2336, 0.2727, 0.8107], ["O", 0.2372, 0.4533, 0.7113], ["Al", 0.9509, 0.0598, 0.5526], ["N", 0.0488, 0.6443, 0.5755], ["Al", 0.556, 0.4764, 0.6353], ["Al", 0.1441, 0.9808, 0.6116], ["O", 0.4483, 0.2067, 0.5653], ["O", 0.8987, 0.7879, 0.6341], ["O", 0.4707, 0.2221, 0.7391]]}, "definitions": "The barrier for holes is the channel's valence edge less the insulator's, and that for electrons is the insulator's conduction edge less the channel's. By our own rule, the glass's valence edge passes over one filled level for every 20 anions, which in oxides usually puts it 0.2 to 0.7 eV under the highest, and with nitrogen can put it further. Its conduction edge passes over up to as many empty levels that are spread over fewer than ten atoms.", "notes_on_the_results": {"why_null": "Most of this design's stacks have no gap, so charge can cross their interfaces and pin the line-up. The mean barriers are left null, as are those of each stack with no gap."}, "run_times": ["r²SCAN and HSE06 on the channel's crystal in our DFT code (8 atoms): 44 s on 16 vCPUs (Intel Xeon).", "melt, quench and vibrations of the glass with PET-MAD, 6 runs (130 atoms): 1,934 to 3,005 s each on 4 vCPUs (AMD EPYC).", "r²SCAN relaxation of the glass in our DFT code, 6 runs (130 atoms): 76 to 394 s each on 16 vCPUs (AMD EPYC, Intel Xeon).", "levels of the glass in our DFT code, once with HSE06 and twice with dielectric-dependent PBE0, 6 runs (130 atoms): 138 to 437 s each on 16 vCPUs (AMD EPYC, Intel Xeon).", "melt and quench of the insulator on the channel with PET-MAD, 10 runs (261 atoms): 584 to 1,593 s each on 16 vCPUs (AMD EPYC, Intel Xeon).", "r²SCAN relaxation of the stack in our DFT code, 10 runs (261 atoms): 193 to 522 s each on 16 vCPUs (AMD EPYC, Intel Xeon)."]}